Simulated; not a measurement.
{"series": "Core levels of the compounds MCl5, as free molecules", "what_changes": "the central atom M", "about": "These values are gathered from the members' own records, and the series may have further members that aren't given here. A pair of members is compared in the methods that have both. The methods disagree on it if two put it in opposite orders, each by more than any stated margin, and it's otherwise too close to tell if one is within that margin. Signs are counted likewise. A percentage is null where the mean size is within the margin. Agreement between methods doesn't show that they're right.", "quantities": [{"quantity": "Cl 2p3/2 binding energy from the vacuum level, in eV", "methods_and_checks": ["Plane-wave PAW DFT in VASP 6.6.1, as the difference of total energies with and without a core hole, corrected on a surface for the hole's periodic images. Each functional takes the same structure, which r²SCAN+rVV10 in our DFT code relaxed, mostly from a learned potential's proposal. Each element's binding energies are tied to one measured line, so the functionals' agreement on their size shows little, and it's their changes between members that test them. The runs have a frozen core, and on our test molecules r²SCAN's 2p shifts of Al, Si, P and S were on average 6 to 7% larger than all-electron PySCF's, by up to 0.6 eV, and some metals' were off by as large a share or more. A small shift whose initial- and final-state parts nearly cancel can be off by a larger one. A member with unlike atoms of an element gives the sort that its note names. Unless the quantity names an element, that atom can be of another element from one member to the next, as the one that binds comes first. Outside metals each face has its own zero, its vacuum level, so a change of binding energy between faces includes that of their potentials, and spectra wouldn't show it as it stands. Members can differ in their site and coverage, and their own records have the known errors."], "members": [{"member": "NbCl5", "note": "2p3/2 of Cl bonded to Nb; the mean of 2 at 205.43 and 3 at 206.10 in r²SCAN; its sort is unchecked against measurements", "r²SCAN": 205.83, "HSE06": 205.88, "RPBE": 205.72, "PBEsol": 205.83}, {"member": "TaCl5", "note": "2p3/2 of Cl bonded to Ta; the mean of 2 at 205.54 and 3 at 206.25 in r²SCAN; its sort is unchecked against measurements", "r²SCAN": 205.97, "HSE06": 206.0, "RPBE": 205.86, "PBEsol": 205.96}], "agreement": {"margin": 0.1, "all methods": {"on_each_member's_sign": {"agree": 2, "disagree": 0}, "on_each_pair's_order": {"agree": 1, "disagree": 0}}, "HSE06 against r²SCAN": {"on_each_member's_sign": {"agree": 2, "disagree": 0}, "on_each_pair's_order": {"agree": 1, "disagree": 0}, "mean_difference": 0.04, "mean_absolute_difference_as_percent_of_the_mean_size": 0.0, "mean_absolute_difference_in_changes_between_members_as_percent_of_their_mean_size": 14.3}, "RPBE against r²SCAN": {"on_each_member's_sign": {"agree": 2, "disagree": 0}, "on_each_pair's_order": {"agree": 1, "disagree": 0}, "mean_difference": -0.11, "mean_absolute_difference_as_percent_of_the_mean_size": 0.1, "mean_absolute_difference_in_changes_between_members_as_percent_of_their_mean_size": 0.0}, "PBEsol against r²SCAN": {"on_each_member's_sign": {"agree": 2, "disagree": 0}, "on_each_pair's_order": {"agree": 1, "disagree": 0}, "mean_difference": -0.005, "mean_absolute_difference_as_percent_of_the_mean_size": 0.0, "mean_absolute_difference_in_changes_between_members_as_percent_of_their_mean_size": 7.1}}}]}